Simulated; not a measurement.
{"property": "XPS core-level shifts at a defect", "host": "α-Al₂O₃", "formula": "Al2O3", "space_group": "R-3c", "defect": "an interstitial Ir", "symbol": "Ir_i(+3)", "charge": 3, "series": ["Core-level shifts of Ir in α-Al₂O₃", "Core-level shifts of the host's atoms around an interstitial guest in α-Al₂O₃"], "method": "Every value is calculated by DFT, and not measured, in the plane-wave PAW program VASP 6.6.1. The cell has 190 sites, on a lattice from r²SCAN in our DFT code, with one mean-value k-point, a cutoff of 410 eV and the PAW files Al_GW, Ir and O. The start is the lowest state of this charge in an earlier search of many sites, shapes and spins, in r²SCAN and HSE06. Its relaxation is in the meta-GGA r²SCAN, as a closed shell. That state's bonds, charges and core levels are used to choose at most three atoms, within 5.5 Å of the defect. On that structure, r²SCAN, the screened hybrid HSE06 and the GGA PBEsol give each one's binding energy as the difference of two total energies (ΔSCF), without and with a whole core hole. Its electron leaves the cell, the valence electrons relax, and the atoms and the other core electrons are held. The hole has no spin, and there is no spin–orbit coupling. Such an energy holds a constant of the PAW file, so only its shift is given, from a reference in the same supercell. Our own code aligns each cell with the perfect one by its far atoms' core levels, and takes out the potential of a charged defect's images, as Kumagai and Oba's point charges (Phys. Rev. B 89, 195205) in the crystal's calculated static permittivity. Bader charges are from critic2, with the smooth valence density summed in the whole density's basins, so they can differ from all-electron ones. The warm-ups start from neutral atoms' density, which in a charged cell draws a harmless warning from VASP's mixer (BRMIX).", "definitions": "A positive shift is to a higher binding energy. It's that between two peaks of one sample, with one Fermi level, in the limit of few defects. A defect that moves the Fermi level also moves all the peaks together, which isn't counted. A charged defect's own potential is counted, with no screening by free carriers or by a nearby defect of the other sign. The initial-state part is from the Kohn–Sham core level in the ground state, and the screening part is the rest, which is negative where the electrons screen the hole better than at the reference. The final state is the one that an SCF with a closed shell reached, and there are no satellites, widths or intensities. Few atoms lie beside a dilute defect, so a shift doesn't show that its peak could be seen. A small v is a vacancy.", "lab_check": "This method missed its lab check, whose mark was a mean miss of 25%. On 36 shifts of a host's atom with one or two known bonds changed, r²SCAN's mean miss was 0.63 eV, or 56% of the measured shifts' mean size (59% in HSE06 and 52% in PBEsol). Of the 34 that were measured at 0.3 eV or more, it gave 33 the right sign and 1 almost no shift, but it gave the smaller shift of Si–H in silicon the wrong sign. All are lines of O, C, Si, Ge or As, so no metal's line was checked, and none was measured at a lone defect in a bulk crystal. They are of the same bond at a surface, at an interface or in a film, where its strain, screening and charge differ. Our shift was too large in 13 of the 14 where our defect was charged (mostly O–H), and too small in 15 of the 22 where it was neutral. On 6 shifts between two forms of a guest, mostly in heavily doped or implanted samples, r²SCAN's mean miss was 2.55 eV (89%), with every sign right. Most of that miss is from two shifts in SiO₂ between forms of opposite charge, which it made about 2.5 times too large.", "known_error": "In our tests in r²SCAN, a cell about twice as large moved 35 shifts at 16 charged defects by a mean 0.02 eV (1.5% of their mean size) and at most 0.08, and 12 shifts at 6 neutral ones by a mean 0.04 eV (6%) and at most 0.15, at a deep defect in silicon. A cutoff of 600 eV with harder PAW files for the light elements moved 20 shifts by a mean 0.01 eV (0.7%). Like atoms' core levels in the perfect cells differ by up to 0.04 eV, and mostly by under 0.01, so a shift of under 0.1 eV means little. Searching 47 defects again, with three times the random moves, found a state that was over 0.1 eV lower at 5 of their 154 stable charges (3%), all in oxides.", "notes": ["In the search for starts, the same atoms had a lower state as another defect, so this one is metastable.", "The added Ir has taken a site of Al, and the atom between the sites is the Al that it ousted.", "Ir's PAW file holds its 5s and 5p shells frozen. It wasn't tested, but in our tests on gas molecules such files made W's and Pt's 4f shifts 31 and 4% larger than all-electron ΔSCF's in PySCF.", "In our tests on a few gas molecules, the frozen core of this PAW file for Al put two Al 2p shifts a mean 0.15 eV (12%) off all-electron ΔSCF's in PySCF."], "lines": [{"line": "Ir 4f", "atom": "Ir2", "which": "the defect's own Ir", "neighbours_in_r²SCAN": "6 O at 1.98 to 2.08 Å and 2 Al at 2.26 to 2.56 Å", "Bader_charge_in_r²SCAN_e": 1.14, "against": "the line of Ir_Al(0) in the same crystal", "shift_eV": {"r²SCAN": 1.93, "HSE06": 1.91, "PBEsol": 1.87}, "agreement_between_methods": "The three methods agree on the sign. They span 0.06 eV, or 3% of their mean size.", "parts_in_r²SCAN_eV": {"initial_state": 2.01, "screening": -0.08}, "alignment_and_images_included_in_r²SCAN_eV": 1.1, "reference_sites_in_r²SCAN": [{"neighbours": "6 O at 2.04 Å and 1 Al at 2.63 Å", "Bader_charge_e": 1.28}]}, {"line": "Al 2p", "atom": "Al1", "which": "part of the defect itself, on no site of Al's own or sharing one", "neighbours_in_r²SCAN": "6 O at 1.85 to 1.94 Å, 1 Ir at 2.26 Å and 1 Al at 2.29 Å", "Bader_charge_in_r²SCAN_e": 2.48, "against": "the line of Al in the perfect crystal", "shift_eV": {"r²SCAN": 1.55, "HSE06": 1.59, "PBEsol": 1.46}, "agreement_between_methods": "The three methods agree on the sign. They span 0.13 eV, or 8% of their mean size.", "parts_in_r²SCAN_eV": {"initial_state": 1.88, "screening": -0.33}, "alignment_and_images_included_in_r²SCAN_eV": 1.13, "reference_sites_in_r²SCAN": [{"neighbours": "6 O at 1.86 to 1.97 Å", "Bader_charge_e": 2.51}]}, {"line": "O 1s", "atom": "O10", "which": "the O whose bonds the defect changes most, or one of several such, which is on or near a site of its own, 2.0 Å from the nearest part of the defect", "neighbours_in_r²SCAN": "3 Al at 1.85 to 2.10 Å and 1 Ir at 1.98 Å", "Bader_charge_in_r²SCAN_e": -1.41, "against": "the line of O in the perfect crystal", "shift_eV": {"r²SCAN": 1.45, "HSE06": 1.49, "PBEsol": 1.46}, "agreement_between_methods": "The three methods agree on the sign. They span 0.04 eV, or 3% of their mean size.", "parts_in_r²SCAN_eV": {"initial_state": 1.94, "screening": -0.49}, "alignment_and_images_included_in_r²SCAN_eV": 1.1, "reference_sites_in_r²SCAN": [{"neighbours": "4 Al at 1.86 to 1.97 Å", "Bader_charge_e": -1.67}]}], "structure_in_r²SCAN": {"shape": "One Al lies between the sites, with 6 O at 1.85 to 1.94 Å, 1 Ir at 2.26 Å and 1 Al at 2.29 Å. One Ir lies 0.31 Å from a 6-fold site of Al, with 6 O at 1.98 to 2.08 Å and 2 Al at 2.26 to 2.56 Å. Those two atoms are 2.26 Å apart.", "largest_force_eV_per_Å": 0.03, "triplet_above_the_closed_shell_at_this_structure_and_k_point_eV": 3.21, "nearest_and_most_shifted_atoms": {"columns": "atom, x, y and z (Å from the defect's middle), Bader charge (e), and initial-state shift (eV; Al 2p, Ir 4f and O 1s) from its own site in the perfect crystal, or for one of the defect's own atoms from its reference", "rows": ["Al1 0.000 0.000 1.131 +2.48 +1.88", "Ir2 0.000 0.000 -1.131 +1.14 +2.01", "O3 -0.730 -1.334 2.181 -1.69 +2.05", "O4 -0.791 1.300 2.181 -1.69 +2.06", "O5 1.521 0.035 2.180 -1.69 +2.06", "O6 -1.655 -0.044 0.125 -1.52 +2.45", "O7 0.866 -1.412 0.125 -1.52 +2.45", "O8 0.790 1.456 0.125 -1.52 +2.45", "O9 -0.733 1.404 -2.314 -1.41 +1.94", "O10 1.582 -0.067 -2.315 -1.41 +1.94", "O11 -0.849 -1.337 -2.315 -1.41 +1.94", "Al12 0.000 0.000 3.425 +2.49 +1.30", "Al13 0.000 0.000 -3.692 +2.50 +1.35", "Al14 2.460 -1.403 -1.346 +2.51 +1.25", "Al15 -0.014 2.832 -1.346 +2.51 +1.25", "Al16 -2.445 -1.428 -1.346 +2.51 +1.24"]}, "references": {"Ir_Al(0)": "One Ir lies on a 6-fold site of Al, with 6 O at 2.04 Å and 1 Al at 2.63 Å."}, "primitive_cell_Å": ["-4.7596 0.0000 0.0000", "2.3798 -4.1219 0.0000", "-2.3798 1.3740 4.3321"], "supercell_matrix": [[-2, -3, -1], [0, 2, -1], [3, 0, -1]], "nearest_image_Å": 12.7}, "run_times": ["r²SCAN relaxation in VASP, with core levels and a triplet's single point, 2 runs (190 to 191 atoms): 673 to 1,089 s each on 16 vCPUs (AMD EPYC).", "r²SCAN relaxation of the perfect cell in VASP, with core levels and Bader charges (190 atoms): 284 s on 16 vCPUs (AMD EPYC).", "r²SCAN single point in VASP, and its Bader charges in critic2, 3 runs (190 to 191 atoms): 199 to 226 s each on 16 vCPUs (AMD EPYC, Intel Xeon).", "r²SCAN single points without a core hole and with each, in VASP, from a semilocal warm-up, 4 runs (190 to 191 atoms): 305 to 848 s each on 16 vCPUs (AMD EPYC, Intel Xeon).", "HSE06 single point without a core hole, in VASP, from a semilocal warm-up, 3 runs (190 to 191 atoms): 979 to 1,307 s each on 16 vCPUs (AMD EPYC).", "HSE06 single point with a core hole, in VASP, from a semilocal warm-up, 6 runs (190 to 191 atoms): 904 to 1,133 s each on 16 vCPUs (AMD EPYC, Intel Xeon).", "PBEsol single points without a core hole and with each, in VASP, from a semilocal warm-up, 4 runs (190 to 191 atoms): 177 to 301 s each on 16 vCPUs (AMD EPYC).", "PBEsol single point without a core hole, in VASP, from a semilocal warm-up (190 atoms): 63 s on 16 vCPUs (Intel Xeon)."]}